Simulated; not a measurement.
{"step": "RuO4* → RuO3* + O*", "covered_by": "O*, 12 in the cell, or 8.9 a nm²", "face": "Ru(10-15)", "about": "Part of a network of reactions for the thermal atomic layer deposition of Ru on itself. The slab was cut from the crystal at rev-vdW-DF2's lattice (a = 2.711, c = 4.276 Å), and is 7.2 Å thick, with its lowest 50% of atoms held. It has narrow (0001) terraces, between steps of both close-packed sorts. In rev-vdW-DF2's tests of this slab with Cl, CO and an adatom, a finer k-mesh than the energies' moved an energy of adsorption by up to 0.01 eV (0.6%), a wider cell (where the site was the same) by 0.01 eV (0.6%), and more held layers by 0.13 eV (7.0%), where the percentages are of those energies' mean size.", "method": "Plane-wave PAW DFT in our DFT code. rev-vdW-DF2 made the structures and vibrations, from starts that learned potentials proposed, and r²SCAN+rVV10, optB88-vdW and RPBE are single points on those structures. optB88-vdW is close kin to rev-vdW-DF2, so their agreement shows little. RPBE has no dispersion, so it binds large fragments too weakly, to the slab and to each other. A star marks what is adsorbed. Energies are electronic, with no zero-point energy unless they say so. PET-MAD ran with D3 dispersion. The slab is Ru80, with its lowest 40 atoms held, in a cell of 1.35 nm² by 22.5 Å, with a dipole correction. Its k-mesh is 2×2 shifted for structures and 3×3 for energies, which are extrapolated from a Gaussian smearing of 0.2 eV. Each energy had a search for lower electronic states. rev-vdW-DF2's also tested for a magnet, and the other methods have spin only where it found one. In a bond or a structure the slab's atoms are marked (s) and the layer's (l), and z is from the slab's highest atom under the layer alone. Atoms count as bonded within 1.22 times the sum of their covalent radii plus 0.1 Å, and hollows of different stacking aren't told apart. Wavenumbers are with the slab held still, so by the reduced mass the stretch of a bond to one of its atoms is too low, by up to about half where that atom is much the lighter. The layer is held still too, so the stretch of a heavy atom's bond to one of its light atoms can be several times too low. The layer's copies are spectators, and whatever the equation names is added to them. Every structure has that same count, which stay whole on the slab but are arranged anew, and its energy is taken against the layer alone, as its own search arranged it, which needn't be the lowest way. What is added can squeeze the spectators into the rest of a small cell, which can cost more than on a wide face at this coverage. Only a metal atom that is added, bare or in a complex, may bond to spectators, and not if one of its ligands is their like. Any other bond to one counts as another species, and so as another step. Whether such a layer would form, or last at a process's temperature, isn't tested here. Each reactant and product is at its lowest found, in a cell of its own with the whole layer. But RuO4* was sought by landing the free molecule, so a lower form may lie behind a barrier. A path may pass through such a form, and the values still count from the given one.", "the_layer_alone_in_rev-vdW-DF2": {"copies_by_their_bonds": {"O to 3 Ru": 8, "O to 2 Ru": 4}}, "search": "The learned potential PET-MAD began 18 scans and 40 guesses with the bonds half made, tried tops in 64 further arrangements of the spectators, and refined the lowest. DFT tried 1 of its lowest paths, and a lower one may exist. Moves between sites, of the spectators too, are taken to be faster than the step.", "known_errors": ["Against 15 barriers of small molecules on Ru, Rh, Ir and NiAl, derived from measurements (three are those of functionals that match molecular beams, one of them RPBE), the mean absolute error was 0.41 eV (46% of the mean size) in rev-vdW-DF2, 0.50 (55%) in r²SCAN+rVV10, 0.35 (39%) in optB88-vdW and 0.16 (18%) in RPBE. On average rev-vdW-DF2 put the 7 from the gas 0.56 eV (77%) too low, the 5 splittings on the surface 0.29 eV (31%) too low and the 3 recombinations 0.28 eV (22%) too high. In rev-vdW-DF2, 29 differences between them of over 0.2 eV (0.87 on average) were 58% off, and 86% had the right sign. So rev-vdW-DF2 missed our pass mark (0.2 eV and 25%, with differences under 50% off and 85% right in sign). RPBE met it. Trends between faces are barely tested. No measured case had a halogen, a precursor or a large ligand, or was on Mo or a silicide.", "In all 26 whole reactions that were checked against tabulated enthalpies (of metal halides, carbonyls and RuO₄), all four methods put the way from the gaseous precursor to the film too far uphill, by a mean 1.6 to 1.9 eV a molecule (47% to 57% of the mean size). Their spread doesn't show this error, and how it's shared among the steps is unknown.", "That check is of clean faces. Among spectators only two values were checked, water's binding among O on Ru and CO's barrier to burning among O on Rh (with 0.44 of a layer, against the measured 0.5), and the mean absolute error was 0.18 eV (20% of the mean size) in rev-vdW-DF2, 0.33 (37%) in r²SCAN+rVV10, 0.18 (21%) in optB88-vdW and 0.27 (30%) in RPBE. These are too few for a pass.", "A lower arrangement may exist. A fragment that is no step's reactant has seldom had such a start.", "Of 161 random states and tops on covered faces, a search twice as long from another seed found one lower by over 0.1 eV for 29 (18%), by 1.12 eV at most, and only a higher one for 25. It found one for 1 of the 2 that had none.", "In 14 random cases with no spin in the narrower cells, VASP's r²SCAN+rVV10 gave the saddles' heights over their two ends within 0.008 eV of this program's on average (1.0% of their mean size), and 0.04 eV at worst."], "outcome": "The top is a saddle that was converged on DFT's forces, with a negative curvature along its mode. DFT relaxations from its two sides gave the structures before and after it. Those could stop at 0.05 eV/Å, so either may be a shelf and no true minimum. The saddle's mode hardly changes the reacting Ru–O distance, so it's mainly another motion, such as a turn, a slide or an approach to the slab.", "top_above_the_reactants_eV": {"covered": {"rev-vdW-DF2": 0.62, "r²SCAN+rVV10": 0.74, "optB88-vdW": 0.68, "RPBE": 0.48, "range": "0.26 eV, 41% of their mean size (0.12 eV without RPBE)"}, "clean": {"rev-vdW-DF2": 0.1, "r²SCAN+rVV10": 0.1, "optB88-vdW": 0.1, "RPBE": 0.09}}, "top_above_the_free_molecule_eV": {"covered": {"rev-vdW-DF2": -3.13, "r²SCAN+rVV10": -3.71, "optB88-vdW": -3.11, "RPBE": -1.06, "range": "2.65 eV, 96% of their mean size (0.60 eV without RPBE)", "signs": "agree"}, "clean": {"rev-vdW-DF2": -6.46, "r²SCAN+rVV10": -7.26, "optB88-vdW": -6.45, "RPBE": -4.57}}, "rise_of_the_top_from_the_clean_face_eV": {"rev-vdW-DF2": 3.33, "r²SCAN+rVV10": 3.54, "optB88-vdW": 3.34, "RPBE": 3.52, "range": "0.21 eV, 6% of their mean size (0.21 eV without RPBE)", "signs": "agree"}, "entrance": "PET-MAD pressed the molecule through the layer onto the slab and lifted it off in several ways, and DFT relaxed only the highest point of the lowest one or two, with the height of its centre held and springs that keep its bonds from stretching far, which can raise it. A point whose layer then moved by over 0.8 Å is passed over, so the easiest way in may be lower. It lay 3.8 Å from the slab, and at 0.55 eV against the free molecule in rev-vdW-DF2. It was still 1.4 Å above the layer there, so that energy probably comes from bending the molecule or rearranging the layer, which weren't told apart. It may be a real cost of getting ready to bind, or may be the search's. The layer moved by up to 0.5 Å in that relaxation, so a point further in may lie higher.", "rates": {"about": "By transition-state theory, at kT/h over the highest in free energy of the top and the two sides, with no tunnelling, diffusion or count of equivalent paths. Where two fragments meet, a constant is per site, and is to be multiplied by both coverages. The adsorbate's atoms vibrate harmonically on a rigid slab, with imaginary modes and those under 50 cm⁻¹ raised to that, which understates the entropy of what is loosely bound. They leave out the layer's own vibrations and the entropy of its arrangements. The products apart have no energy here, so no rise to them is counted.", "°C": [200, 300, 400], "forward": {"rev-vdW-DF2_zero_point_change_to_the_top_eV": -0.02, "rev-vdW-DF2_prefactor_over_the_top_at_300_°C_per_s": "8.5e+12", "log10_rate_constant_per_s": {"rev-vdW-DF2": [6.5, 7.7, 8.5], "r²SCAN+rVV10": [5.2, 6.6, 7.6], "optB88-vdW": [5.9, 7.2, 8.1], "RPBE": [8.0, 8.9, 9.5], "range": [2.8, 2.3, 1.9], "range_without_RPBE": [1.3, 1.1, 0.9]}}, "from_the_gas": {"about": "Of an ideal gas that is trapped at every collision, and then either leaves or takes this step, on 15 sites a nm². It assumes a free way to where the path begins, which may be a ready hole in the layer, so the real chance may be orders of magnitude lower.", "collisions_per_site_and_s_at_10_Pa": [6300.0, 5700.0, 5300.0], "log10_chance_per_collision_if_the_way_in_is_free": {"rev-vdW-DF2": [0.0, 0.0, 0.0], "r²SCAN+rVV10": [0.0, 0.0, 0.0], "optB88-vdW": [0.0, 0.0, 0.0], "RPBE": [0.0, 0.0, 0.0], "range": [0.0, 0.0, 0.0], "range_without_RPBE": [0.0, 0.0, 0.0]}}}, "in_rev-vdW-DF2": {"apart": {"RuO4*": "Ru to 5 Ru; O to 2 Ru (×2); O to 1 Ru (×2)", "O*": "O to 2 Ru"}, "along_the_path": {"before": {"eV_against_the_top_on_the_structures_mesh": -0.03, "parting_Ru1–O5_Å": 2.16, "bonded": "Ru to 5 Ru; O to 1 Ru (×3); O to 3 Ru"}, "top": {"eV_against_the_top_on_the_structures_mesh": 0.0, "parting_Ru1–O5_Å": 2.15, "bonded": "Ru to 5 Ru; O to 1 Ru (×3); O to 3 Ru"}, "after": {"eV_against_the_top_on_the_structures_mesh": -0.89, "parting_Ru1–O5_Å": 3.05, "bonded": "Ru to 5 Ru; O to 1 Ru (×3); O to 3 Ru"}}, "at_the_top": {"bonds_to_the_slab_Å": {"Ru1–Ru(s)": [2.69, 2.73, 2.76, 2.79, 2.82], "O2–Ru(s)": [1.89], "O3–Ru(s)": [1.9], "O4–Ru(s)": [2.01], "O5–Ru(s)": [1.98, 2.1, 2.29]}, "own_bonds_Å": {"Ru1–O2": 1.85, "Ru1–O3": 1.86, "Ru1–O4": 1.85, "Ru1–O5": 2.15}, "bader_charge_e": -1.69, "bader_charges_e": {"Ru1": 1.33, "O2": -0.7, "O3": -0.69, "O4": -0.75, "O5": -0.88}, "work_function_eV": {"the_layer_alone": 6.38, "with_it": 6.83}, "wavenumbers_cm-1": "112i 110 139 171 207 242 278 334 402 488 498 524 604 629 660", "to_the_nearest_spectators_Å": ["O2–O(l) 2.66", "O3–O(l) 2.67", "Ru1–O(l) 2.97"], "structure_Å": "Ru1 0.00 0.00 0.84; O2 1.25 -1.19 1.51; O3 0.93 1.47 1.50; O4 -1.77 0.48 1.06; O5 -0.91 -1.86 0.26; Ru(s) -0.22 1.32 -1.57; Ru(s) 0.04 -1.45 -1.57; Ru(s) -2.30 -0.31 -0.70; Ru(s) 1.97 1.58 -0.08; Ru(s) 2.26 -1.21 -0.08; Ru(s) -2.04 -2.97 -0.92; O(l) 3.49 -2.46 0.84; O(l) 2.98 3.04 0.84; O(l) -0.86 2.64 -0.20"}}, "doubts": ["Some of these results are doubtful; see the notes after them."], "notes_on_the_results": {"doubts": ["On PET-MAD 26 of 112 starts of RuO4* on the clean face broke up, so it may split as it lands. Its state is only the lowest that stayed whole."]}, "run_times": ["a search for a fragment's layers with the learned potential PET-MAD (112 atoms): 3,385 s on 16 vCPUs (AMD EPYC).", "anneals by molecular dynamics, and relaxations with a learned potential, and not DFT (92 atoms): 122 s on one shared H100.", "relaxations with a learned potential, and not DFT (92 atoms): 2 s on one shared H100.", "rev-vdW-DF2 relaxation of a slab in our DFT code, 5 runs (92 atoms): 61 to 129 s each on 16 vCPUs (AMD EPYC, Intel Xeon).", "rev-vdW-DF2 single point on a slab in our DFT code, with a search for lower electronic states, 3 runs (92 to 97 atoms): 49 to 633 s each on 16 vCPUs (AMD EPYC, Intel Xeon).", "a search for a fragment's poses with the learned potential PET-MAD (85 atoms): 963 s on 16 vCPUs (AMD EPYC).", "a search for a step's saddles with the learned potential PET-MAD, 2 runs (85 to 97 atoms): 1,207 to 1,410 s each on 16 vCPUs (AMD EPYC).", "a search for a fragment's poses among spectators with the learned potential PET-MAD (97 atoms): 948 s on 16 vCPUs (Intel Xeon).", "rev-vdW-DF2 search for a saddle and its ends in our DFT code, with the learned potential PET-MAD choosing the steps (97 atoms): 790 s on 16 vCPUs (AMD EPYC).", "r²SCAN+rVV10 single point on a slab in our DFT code, with a search for lower electronic states, 2 runs (92 to 97 atoms): 301 to 323 s each on 16 vCPUs (AMD EPYC, Intel Xeon).", "optB88-vdW single point on a slab in our DFT code, with a search for lower electronic states, 2 runs (92 to 97 atoms): 95 to 114 s each on 16 vCPUs (AMD EPYC).", "RPBE single point on a slab in our DFT code, with a search for lower electronic states, 2 runs (92 to 97 atoms): 66 to 83 s each on 16 vCPUs (AMD EPYC).", "rev-vdW-DF2 force constants of an adsorbate by finite differences in our DFT code (97 atoms): 967 s on 16 vCPUs (Intel Xeon)."]}